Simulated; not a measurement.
{"formula": "Sc2MnFeGe2C", "space_group": "Cm", "property": "orbital make-up of the electronic states", "method": {"name": "r²SCAN, with Löwdin's projections of the states", "program": "our DFT code", "known_error": "In our tests on 61 crystals, our DFT code and VASP agreed within 0.05 eV on a centre and 1 point on a share nine times in ten, but another choice of orbitals often changes a share by 10 to 60% of itself, and typically moves a centre by 0.1 eV, or by 0.3 for an early metal's d and 0.7 for a metal's p."}, "notes": ["Our DFT code projects the states on free atoms' orbitals, made orthogonal by Löwdin's method, and our own script averages over energy, so counts and shares are approximate.", "A shell's centre is the mean energy of the middle 80% of its filled states, over all its element's atoms, and its marks are the means around their 10% and 90% points. Its count includes its share of the bonds, so a formally empty shell has one too.", "Energies are from the Fermi level, and states are counted down to −12 eV, or −17 for Sc 3d, Ge 4s, Ge 4p and C 2p. A shell may have gaps between its marks, so its centre is a mean and needn't be a level. Weight in a distant band can pull a mark far out, and the centre too.", "Densities of states are of both spins, and are converged to about 5%, except beside narrow peaks and in dips. Those at the Fermi level are averaged over about 0.1 eV, so beside a steep edge they take in its tail.", "The rest of the states lies in shells that aren't named, such as most elements' outer s, or in no orbital, as between the atoms. Most metals' empty p shells aren't projected on, so their neighbours' counts and shares take in part of that weight.", "The d shell of Sc is wide enough to take in part of the neighbours' states, so its weight in the filled states and at the Fermi level can be too high.", "The remaining notes are on the crystal's structure and ground state.", "r²SCAN puts the magnetic metals Cr, Fe and Co too low in energy beside many of their compounds, so one that has been made can seem unstable, most of all where that element is among its competing phases.", "r²SCAN can give a metal moments that are too large, or that the real one lacks, and can choose the wrong order."], "values": {"filled_shells": {"Sc 3d": {"electrons_per_atom": 1.9, "centre_eV": -2.38, "lower_mark_eV": null, "upper_mark_eV": -0.4}, "Mn 3d": {"electrons_per_atom": 5.8, "centre_eV": -2.44, "lower_mark_eV": -4.6, "upper_mark_eV": -0.6}, "Fe 3d": {"electrons_per_atom": 6.8, "centre_eV": -2.62, "lower_mark_eV": -4.6, "upper_mark_eV": -0.7}, "Ge 4s": {"electrons_per_atom": 1.4, "centre_eV": -9.26, "lower_mark_eV": -10.9, "upper_mark_eV": -5.2}, "Ge 4p": {"electrons_per_atom": 3.2, "centre_eV": -3.34, "lower_mark_eV": -6.2, "upper_mark_eV": -1.1}, "C 2p": {"electrons_per_atom": 3.5, "centre_eV": -3.62, "lower_mark_eV": -5.0, "upper_mark_eV": -1.3}}, "states_at_the_fermi_level_per_eV_per_atom": 0.38, "mean_states_per_eV_per_atom_in_ranges_from_the_fermi_level": {"−1.5 to 0 eV": 0.64, "−0.3 to 0 eV": 0.49, "0 to 0.3 eV": 0.35, "0 to 1.5 eV": 0.52}, "shares_at_the_fermi_level_percent": {"Sc 3d": 32, "Mn 3d": 22, "Fe 3d": 19, "Ge 4p": 15, "C 2p": 5, "Ge 4s": 1, "the rest": 5}, "states_at_the_fermi_level_per_eV_per_atom_of_its_element": {"Sc 3d": 0.43, "Mn 3d": 0.58, "Fe 3d": 0.51, "Ge 4s": 0.011, "Ge 4p": 0.21, "C 2p": 0.14}}, "structure": {"cell": {"a": 10.537, "b": 3.595, "c": 6.738, "beta": 125.16}, "sites": [["Sc", "2a", 0, 0, 0], ["Sc", "2a", 0.1215, 0, 0.5491], ["Mn", "2a", 0.3608, 0, 0.1975], ["Fe", "2a", 0.7589, 0, 0.3527], ["Ge", "2a", 0.4142, 0, 0.6114], ["Ge", "2a", 0.7043, 0, 0.9345], ["C", "2a", 0.5604, 0, 0.2748]], "relaxed_in": "r²SCAN", "starting_structure": "a calculated one from the Open Quantum Materials Database"}, "ground_state": {"method": "r²SCAN", "program": "our DFT code", "energy_above_hull_meV_per_atom": 25, "magnetic_order": "antiferromagnetic"}, "notes_on_the_results": {"notes": ["Part of Sc 3d lies far down, among the s bands, which pull its lower mark down to −7.5 eV, so that isn't given as a value.", "Within 1.5 eV of the Fermi level the density of states, per eV and atom and averaged over about 0.1 eV, is highest (0.85) at −1.20 eV. Within 1.5 eV of the Fermi level it is lowest (0.34) at +0.20 eV."]}, "run_times": {"this_property": ["Our DFT code, r²SCAN single point with density of states (14 atoms, 240 k-points, 1,440-point k-mesh for the density of states, spin-polarised): 4.5 min on 16 vCPUs (AMD EPYC)."]}}